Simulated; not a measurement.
{"series": "Core levels after adsorption of the compounds MF4 on bare monoclinic HfO₂(-111)", "what_changes": "the central atom M", "about": "These values are gathered from the members' own records, and the series may have further members that aren't given here. A pair of members is compared in the methods that have both. The methods disagree on it if two put it in opposite orders, each by more than any stated margin, and it's otherwise too close to tell if one is within that margin. Signs are counted likewise. A percentage is null where the mean size is within the margin. Agreement between methods doesn't show that they're right.", "quantities": [{"quantity": "F 1s binding energy from the clean face's vacuum level, in eV", "methods_and_checks": ["Plane-wave PAW DFT in VASP 6.6.1, as the difference of total energies with and without a core hole, corrected on a surface for the hole's periodic images. Each functional takes the same structure, which r²SCAN+rVV10 in our DFT code relaxed, mostly from a learned potential's proposal. Each element's binding energies are tied to one measured line, so the functionals' agreement on their size shows little, and it's their changes between members that test them. The runs have a frozen core, and on our test molecules r²SCAN's 2p shifts of Al, Si, P and S were on average 6 to 7% larger than all-electron PySCF's, by up to 0.6 eV, and some metals' were off by as large a share or more. A small shift whose initial- and final-state parts nearly cancel can be off by a larger one. A member with unlike atoms of an element gives the sort that its note names. Unless the quantity names an element, that atom can be of another element from one member to the next, as the one that binds comes first. Outside metals each face has its own zero, its vacuum level, so a change of binding energy between faces includes that of their potentials, and spectra wouldn't show it as it stands. Members can differ in their site and coverage, and their own records have the known errors."], "members": [{"member": "CF4", "note": "1s of F in CF4, bonded to C, and to Hf of the surface; its sort is unchecked against measurements", "r²SCAN": 694.86, "HSE06": 694.88, "PBEsol": 694.7}, {"member": "SiF4", "note": "1s of F in SiF4, bonded to Si, and to Hf of the surface; the mean of 1 at 690.82 and 1 at 692.08 in r²SCAN; its sort is unchecked against measurements", "r²SCAN": 691.45, "HSE06": 691.39, "PBEsol": 691.39}], "agreement": {"margin": 0.1, "all methods": {"on_each_member's_sign": {"agree": 2, "disagree": 0}, "on_each_pair's_order": {"agree": 1, "disagree": 0}}, "HSE06 against r²SCAN": {"on_each_member's_sign": {"agree": 2, "disagree": 0}, "on_each_pair's_order": {"agree": 1, "disagree": 0}, "mean_difference": -0.02, "mean_absolute_difference_as_percent_of_the_mean_size": 0.0, "mean_absolute_difference_in_changes_between_members_as_percent_of_their_mean_size": 2.3}, "PBEsol against r²SCAN": {"on_each_member's_sign": {"agree": 2, "disagree": 0}, "on_each_pair's_order": {"agree": 1, "disagree": 0}, "mean_difference": -0.11, "mean_absolute_difference_as_percent_of_the_mean_size": 0.0, "mean_absolute_difference_in_changes_between_members_as_percent_of_their_mean_size": 2.9}}}, {"quantity": "shift of the named atom's line from the free molecule's, in eV", "methods_and_checks": ["Plane-wave PAW DFT in VASP 6.6.1, as the difference of total energies with and without a core hole, corrected on a surface for the hole's periodic images. Each functional takes the same structure, which r²SCAN+rVV10 in our DFT code relaxed, mostly from a learned potential's proposal. Each element's binding energies are tied to one measured line, so the functionals' agreement on their size shows little, and it's their changes between members that test them. The runs have a frozen core, and on our test molecules r²SCAN's 2p shifts of Al, Si, P and S were on average 6 to 7% larger than all-electron PySCF's, by up to 0.6 eV, and some metals' were off by as large a share or more. A small shift whose initial- and final-state parts nearly cancel can be off by a larger one. A member with unlike atoms of an element gives the sort that its note names. Unless the quantity names an element, that atom can be of another element from one member to the next, as the one that binds comes first. Outside metals each face has its own zero, its vacuum level, so a change of binding energy between faces includes that of their potentials, and spectra wouldn't show it as it stands. Members can differ in their site and coverage, and their own records have the known errors."], "members": [{"member": "CF4", "note": "1s of F in CF4, bonded to C, and to Hf of the surface; counted from free CF4's F bonded to C; its sort is unchecked against measurements", "r²SCAN": -0.53, "HSE06": -0.54, "PBEsol": -0.63}, {"member": "SiF4", "note": "2p3/2 of Si in SiF4, bonded to 4 F, and to O of the surface; counted from free SiF4's Si bonded to 4 F; its sort is unchecked against measurements", "r²SCAN": -2.94, "HSE06": -2.97, "PBEsol": -2.97}], "agreement": {"margin": 0.1, "all methods": {"on_each_member's_sign": {"agree": 2, "disagree": 0}, "on_each_pair's_order": {"agree": 1, "disagree": 0}}, "HSE06 against r²SCAN": {"on_each_member's_sign": {"agree": 2, "disagree": 0}, "on_each_pair's_order": {"agree": 1, "disagree": 0}, "mean_difference": -0.02, "mean_absolute_difference_as_percent_of_the_mean_size": 1.2, "mean_absolute_difference_in_changes_between_members_as_percent_of_their_mean_size": 0.8}, "PBEsol against r²SCAN": {"on_each_member's_sign": {"agree": 2, "disagree": 0}, "on_each_pair's_order": {"agree": 1, "disagree": 0}, "mean_difference": -0.065, "mean_absolute_difference_as_percent_of_the_mean_size": 3.7, "mean_absolute_difference_in_changes_between_members_as_percent_of_their_mean_size": 2.9}}}, {"quantity": "shift from the substrate's own line, of a surface atom that the species has changed, in eV", "methods_and_checks": ["Plane-wave PAW DFT in VASP 6.6.1, as the difference of total energies with and without a core hole, corrected on a surface for the hole's periodic images. Each functional takes the same structure, which r²SCAN+rVV10 in our DFT code relaxed, mostly from a learned potential's proposal. Each element's binding energies are tied to one measured line, so the functionals' agreement on their size shows little, and it's their changes between members that test them. The runs have a frozen core, and on our test molecules r²SCAN's 2p shifts of Al, Si, P and S were on average 6 to 7% larger than all-electron PySCF's, by up to 0.6 eV, and some metals' were off by as large a share or more. A small shift whose initial- and final-state parts nearly cancel can be off by a larger one. A member with unlike atoms of an element gives the sort that its note names. Unless the quantity names an element, that atom can be of another element from one member to the next, as the one that binds comes first. Outside metals each face has its own zero, its vacuum level, so a change of binding energy between faces includes that of their potentials, and spectra wouldn't show it as it stands. Members can differ in their site and coverage, and their own records have the known errors."], "members": [{"member": "CF4", "note": "4f7/2 of surface Hf bonded to 6 O, and to F of the species; its sort is unchecked against measurements", "r²SCAN": 0.29, "HSE06": 0.33, "PBEsol": 0.29}, {"member": "SiF4", "note": "4f7/2 of surface Hf bonded to 6 O, and to F of the species; its sort is unchecked against measurements", "r²SCAN": 0.23, "HSE06": 0.26, "PBEsol": 0.22}], "agreement": {"margin": 0.1, "all methods": {"on_each_member's_sign": {"agree": 2, "disagree": 0}, "on_each_pair's_order": {"agree": 0, "disagree": 0, "too_close_to_tell": 1}}, "HSE06 against r²SCAN": {"on_each_member's_sign": {"agree": 2, "disagree": 0}, "on_each_pair's_order": {"agree": 0, "disagree": 0, "too_close_to_tell": 1}, "mean_difference": 0.035, "mean_absolute_difference_as_percent_of_the_mean_size": 13.5, "mean_absolute_difference_in_changes_between_members_as_percent_of_their_mean_size": null}, "PBEsol against r²SCAN": {"on_each_member's_sign": {"agree": 2, "disagree": 0}, "on_each_pair's_order": {"agree": 0, "disagree": 0, "too_close_to_tell": 1}, "mean_difference": -0.005, "mean_absolute_difference_as_percent_of_the_mean_size": 1.9, "mean_absolute_difference_in_changes_between_members_as_percent_of_their_mean_size": null}}}]}